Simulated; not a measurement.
{"formula": "LaYCu2Si2", "space_group": "P-3m1", "property": "surface energy and work function", "of": {"face": "(0 0 0 1)", "termination": "half a plane of La, with CuSi at 2.14 Å beneath it as cut"}, "method": {"name": "r²SCAN on a slab", "program": "dft", "known_error": "In our r²SCAN tests, work functions were 0.2 eV too low on average and up to 0.7 (37 faces of 16 crystals), and five elements' mean surface energies within 21% of measurement; compounds' are untested."}, "notes": ["The surface stress is rough: in our test on one face of a metal, it went from 0.8 to 1.9 N/m with the mesh and the thickness.", "The cut leaves half of one plane on each side, and a face that ends in a whole plane can have very different values.", "The cut breaks 20.0 La–Cu (3.23 Å) and 20.0 La–Si (3.20 Å) bonds per nm², for the two new faces together.", "The slab is bare and stoichiometric. A learned potential (PET-OMat) chose its cut and starting positions, from which r²SCAN relaxed it. A reconstruction may have been missed, and no other thickness was tried."], "caution": "Some of these results are doubtful; see the notes after them.", "structure": {"cell": {"a": 4.162, "c": 7.991}, "sites": [["La", "1a", 0, 0, 0], ["Y", "1b", 0, 0, 0.5], ["Cu", "2d", "1/3", "2/3", 0.2705], ["Si", "2d", "1/3", "2/3", 0.7354]], "relaxed_in": "r²SCAN", "starting_structure": "a calculated one from the Open Quantum Materials Database", "slab": {"atoms": 24, "thickness_A": 16.0, "surface_cell": {"a": 4.16, "b": 7.21, "gamma": 90.0}}}, "values": {"surface_energy_J_per_m2": 1.45, "work_function_eV": 1.98, "tensile_surface_stress_averaged_over_directions_N_per_m": 0.5, "outer_atoms_move_out_from_slab_middle_A": {"La": -0.38}}, "ground_state": {"method": "r²SCAN", "program": "dft", "energy_above_hull_meV_per_atom": 0, "magnetic_order": "none"}, "notes_on_the_results": {"notes": ["Those differ slightly, which adds to the error of any difference between the runs, and can by itself fail a check.", "Another cut of this face gives 1.65 J/m², as the mean of its two sides."]}, "run_times": {"this_property": ["The learned potential PET-OMat, first guess at the structure, which DFT may not use (6 atoms): 7 s on 4 vCPUs (Intel Xeon).", "The learned potential PET-OMat, screening and relaxations of candidate slabs, 4 runs (at most 112 atoms): from 40 s (1 face) to 5.1 min (13 faces) on 16 vCPUs (AMD EPYC), summing to 7.8 min.", "r²SCAN relaxation in a fixed cell, 4 runs (cell with vacuum): from 17 s (12 atoms, 81 k-points, 5 steps) to 94 s (30 atoms, 36 k-points, 6 steps) on 16 vCPUs (Intel Xeon), summing to 3.6 min.", "r²SCAN single point, 3 runs: from 35 s (24 atoms, 91 k-points, cell with vacuum) to 83 s (30 atoms, 78 k-points, cell with vacuum) on 16 vCPUs (Intel Xeon), summing to 3.0 min.", "r²SCAN single point, 4 runs: from 20 s (6 atoms, 1,521 k-points) to 1.9 min (6 atoms, 1,950 k-points) on 4 vCPUs (Intel Xeon), summing to 4.1 min.", "r²SCAN single point (24 atoms, 104 k-points, cell with vacuum): 88 s on 16 vCPUs (Intel Xeon).", "Together these used 4.5 vCPU-hours.", "These runs were for 4 cuts of its faces together."]}}